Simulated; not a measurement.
{"formula": "Cs2PoBr4Cl2", "space_group": "I4/mmm", "property": "orbital make-up of the electronic states", "method": {"name": "r²SCAN+rVV10, with Löwdin's projections of the states", "program": "our DFT code", "known_error": "In our tests on 61 crystals, our DFT code and VASP agreed within 0.05 eV on a centre and 1 point on a share nine times in ten, but another choice of orbitals often changes a share by 10 to 60% of itself, and typically moves a centre by 0.1 eV, or by 0.3 for an early metal's d and 0.7 for a metal's p."}, "notes": ["Our DFT code projects the states on free atoms' orbitals, made orthogonal by Löwdin's method, and our own script averages over energy, so counts and shares are approximate.", "A shell's centre is the mean energy of the middle 80% of its filled states, over all its element's atoms, and its marks are the means around their 10% and 90% points. Its count includes its share of the bonds, so a formally empty shell has one too.", "Energies are from the valence-band top, and states are counted down to −17 eV. A shell may have gaps between its marks, so its centre is a mean and needn't be a level. Weight in a distant band can pull a mark far out, and the centre too.", "The shares of the highest filled and the lowest empty state are means over any states that are degenerate with them. Those within 0.3 eV can differ, since a flatter band nearby can outweigh that state.", "The rest of the states lies in shells that aren't named, such as most elements' outer s, or in no orbital, as between the atoms. Most metals' empty p shells aren't projected on, so their neighbours' counts and shares take in part of that weight.", "The empty d shell of Cs isn't projected on, so the other atoms' shares take in part of that weight.", "These states are calculated without spin–orbit coupling, which would split Br 4p, Cs 5p and Po 6p.", "The remaining notes are on the crystal's structure and ground state.", "Nearly all the compounds of Po from which the hull is built are copies of like elements' compounds, so a missing competing phase is likelier than usual.", "Without spin–orbit coupling, the gap in r²SCAN+rVV10 of a compound of Pb, Bi or Po can be far wider than the real one, as it is in PbTe and Bi₂Te₃.", "With spin–orbit coupling a gap in r²SCAN+rVV10 is usually too narrow, so it needn't be nearer the real one than the gap without."], "values": {"filled_shells": {"Cs 5p": {"electrons_per_atom": 6.0, "centre_eV": -6.57, "lower_mark_eV": -6.6, "upper_mark_eV": -6.5}, "Po 6p": {"electrons_per_atom": 2.6, "centre_eV": null, "lower_mark_eV": null, "upper_mark_eV": -3.7}, "Br 4p": {"electrons_per_atom": 5.5, "centre_eV": -1.25, "lower_mark_eV": -3.2, "upper_mark_eV": -0.5}, "Cl 3p": {"electrons_per_atom": 5.5, "centre_eV": -1.72, "lower_mark_eV": -3.6, "upper_mark_eV": -0.7}}, "shares_within_0.3_eV_of_the_valence_band_top_percent": {"Br 4p": 78, "Cl 3p": 13, "the rest": 8}, "shares_within_0.3_eV_of_the_conduction_band_bottom_percent": {"Po 6p": 54, "Br 4p": 31, "Cl 3p": 6, "the rest": 9}, "shares_of_the_highest_filled_state_percent": {"Br 4p": 76, "Cl 3p": 13, "the rest": 11}, "shares_of_the_lowest_empty_state_percent": {"Po 6p": 56, "Br 4p": 28, "Cl 3p": 7, "the rest": 10}}, "structure": {"cell": {"a": 7.653, "c": 10.761}, "sites": [["Cs", "4d", 0, 0.5, 0.25], ["Po", "2a", 0, 0, 0], ["Br", "8h", 0.2554, 0.2554, 0], ["Cl", "4e", 0, 0, 0.2429]], "relaxed_in": "r²SCAN+rVV10", "starting_structure": "a guess, made by putting other elements into another crystal's structure, with its cell estimated from like compounds, by learned potentials and a fit to DFT's volumes"}, "ground_state": {"method": "r²SCAN+rVV10", "program": "our DFT code", "energy_above_hull_meV_per_atom": 4, "magnetic_order": "none"}, "notes_on_the_results": {"notes": ["Part of Po 6p lies far down, among the s bands, which pull its lower mark down to −12.9 eV, and can pull its centre too, which comes out at −4.71 eV, so neither is given as a value.", "The highest energy at which Cs 5p holds most of the states is −6.49 eV, and the next band begins 2.10 eV above that."]}, "run_times": {"this_property": ["Our DFT code, r²SCAN+rVV10 single point with density of states (9 atoms, 5×5×5 k-mesh, 10×10×10 k-mesh for the density of states): 19 s on 16 vCPUs (Intel Xeon)."]}}